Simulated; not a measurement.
{"formula": "Ta5B2P", "space_group": "I4/mcm", "property": "relaxed structure and formation energy", "method": {"name": "r²SCAN", "program": "our DFT code", "known_error": "On alloys and other crystals with few anions or none in our tests, it missed measured formation enthalpies by 0.05 eV per atom and volumes by 1.5% on average. Its competing phases and elements may have used any of our builds. Put on one zero, their energies agreed within 0.13 meV per atom in nine of ten, but about one magnetic run in fifty ended in another state."}, "notes": ["A learned potential took the relaxation's first steps, and DFT finished it. No distortion of lower symmetry was looked for, except any that an order of spins or orbitals brings, so the crystal may be unstable against one.", "The values with spin–orbit coupling rest on a further run, with no atom moved. All the others leave it out. In our tests on six compounds, our DFT code and VASP differed by 0.01 eV per atom on average in the coupling's effect on the formation energy.", "The hull is built from a list of measured and predicted phases of these elements, in the same method. Most of those were relaxed by a learned potential and then loosely by DFT, which in a few left the potential's cell as it was.", "In our tests the cohesive energies of 22 transition metals missed by 0.4 eV per atom on average, and a compound carries its elements' errors in proportion.", "The states at the Fermi level are averaged over about 0.1 eV.", "A label such as Ta1 counts that element's sites, in the structure's order.", "Our list of phases has no other structure of this formula, so none was compared."], "values": {"formation_energy_eV_per_atom": -0.823, "energy_above_hull_meV_per_atom": 0, "cohesive_energy_eV_per_atom": 7.77, "band_gap_eV": 0.0, "states_at_fermi_level_per_eV_per_atom": 0.17, "unenhanced_sommerfeld_coefficient_mJ_per_K2_per_mol_of_atoms": 0.41, "density_g_per_cm3": 14.58, "volume_Å3_per_atom": 13.63, "magnetic_order": "none", "formation_energy_with_spin_orbit_eV_per_atom": -0.834, "band_gap_with_spin_orbit_eV": 0.0, "states_at_fermi_level_with_spin_orbit_per_eV_per_atom": 0.15, "dimensions_of_bonding": 3, "is_polar": false, "nearest_neighbours_Å": {"B–B": 2.05, "Ta–B": 2.41, "Ta–P": 2.62}, "neighbours": {"Ta1": "4 B at 2.47 Å, 8 Ta at 2.81 Å and 2 P at 2.87 Å [TaB₄P₂ octahedron]", "Ta2": "3 B (2 at 2.41 and 1 at 2.48 Å), 2 P at 2.62 Å and 11 Ta at 2.81 to 3.25 Å", "B": "1 B at 2.05 Å and 8 Ta (4 at 2.41, 2 at 2.47 and 2 at 2.48 Å)", "P": "10 Ta (8 at 2.62 and 2 at 2.87 Å)"}, "lowest_mixture_of_other_formulas": [{"formula": "TaB", "space_group": "Cmcm", "share_of_atoms": 0.5, "formation_energy_eV_per_atom": -0.884, "structure_is_from": "the Materials Project"}, {"formula": "Ta3P", "space_group": "P4_2/nbc", "share_of_atoms": 0.5, "formation_energy_eV_per_atom": -0.669, "structure_is_from": "the Materials Project"}], "energy_above_that_mixture_meV_per_atom": -47}, "structure": {"cell": {"a": 6.167, "c": 11.47}, "sites": [["Ta", "4c", 0, 0, 0], ["Ta", "16l", 0.1669, 0.6669, 0.1411], ["B", "8h", 0.3827, 0.8827, 0], ["P", "4a", 0, 0, 0.25]], "relaxed_in": "r²SCAN", "before_relaxation": {"source": "a calculated one from the Alexandria database", "space_group": "I4/mcm", "cell": {"a": 6.202, "c": 11.521}, "sites": [["Ta", "4c", 0, 0, 0], ["Ta", "16l", 0.1666, 0.6666, 0.1408], ["B", "8h", 0.3824, 0.8824, 0], ["P", "4a", 0, 0, 0.25]]}}, "notes_on_the_results": {"notes": ["The formation energy is relative to bcc Ta, α-rhombohedral B and black P (measured enthalpies usually start from red P or else from white P, which lies higher).", "The relaxed crystal is itself among the listed phases, one from Alexandria.", "No lower state came from starting with parallel spins.", "Its electrons could fill whole bands, but these overlap the next by at least 1.14 eV."]}, "run_times": {"relaxation_and_ground_state": ["The learned potential PET-MAD, first guess at the structure, which DFT may not use (16 atoms): 13 s on 4 vCPUs (Intel Xeon).", "Our DFT code, r²SCAN single point, 5 runs (16 atoms): from 9 s (147 k-points, light settings) to 18 s (432 k-points) on 4 vCPUs (AMD EPYC), summing to 69 s.", "Our DFT code, r²SCAN relaxation (16 atoms, 200 k-points, 5 steps): 8 s on 16 vCPUs (AMD EPYC).", "Our DFT code, r²SCAN single point with band energies (16 atoms, 200 k-points, bands at 112 k-points): 14 s on 16 vCPUs (AMD EPYC).", "Our DFT code, r²SCAN single point with density of states (16 atoms, 5×5×5 k-mesh, 10×10×10 k-mesh for the density of states): 10 s on 16 vCPUs (AMD EPYC).", "Our DFT code, r²SCAN+SOC single point with density of states (16 atoms, 5×5×5 k-mesh, 10×10×10 k-mesh for the density of states): 25 s on 16 vCPUs (AMD EPYC).", "Together these used 21 vCPU-minutes."]}}